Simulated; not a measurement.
{"formula": "Mg2NiTa2O8", "space_group": "C2/c", "property": "surface energy and band edges", "of": {"face": "(1 0 0)", "termination": "Mg, with O at 0.70 Å beneath it as cut"}, "method": {"name": "r²SCAN+U (U = 2.4 eV on Ni) on a slab, with HSE06 for the band edges that are marked so", "program": "dft", "known_error": "Magnets with a gap are untested, and on ten faces of other crystals ionisation energies were on average 0.8 eV too low in r²SCAN and 0.4 eV off in HSE06, and up to 1.7 and 1.1 too low. No slab in those tests had a U."}, "notes": ["The slab was started in the crystal's magnetic order, and no other was tried at the face.", "The moments are sizes, for each element's outermost atoms, however deep those lie. Each is within a sphere whose radius is about 0.4 of its atom's shortest bond, so a change in that bond at the face changes the value by that alone.", "The cut breaks 39.6 Mg–O (2.08 to 2.40 Å) bonds per nm², for the two new faces together.", "With a U, the d or f electrons at a face may have several states, and no other was sought.", "The slab is bare and stoichiometric. A learned potential (PET-OMat) chose its cut and starting positions, from which r²SCAN+U relaxed it, with its middle held. A reconstruction may have been missed.", "The values leave out spin–orbit coupling.", "The remaining notes are on the crystal's structure and ground state.", "In our tests on oxides of divalent Mn or Ni, the gap in r²SCAN with a U was mostly too narrow, by up to 1.8 eV.", "r²SCAN+U can choose the wrong magnetic order, or give one to a crystal that really has none."], "caution": "Some of these results are doubtful; see the notes after them.", "values": {"surface_energy_J_per_m2": 1.11, "ionisation_energy_eV": 5.86, "electron_affinity_eV": 2.02, "ionisation_energy_hse06_eV": 6.55, "electron_affinity_hse06_eV": 1.63, "gap_at_face_eV": 3.83, "tensile_surface_stress_averaged_over_directions_N_per_m": -3.9, "outer_atoms_move_out_from_slab_middle_A": {"Mg": {"least": -1.6, "greatest": -0.45}}, "moment_within_spheres_of_topmost_atoms_μB": {"Ni": 1.71}, "their_moment_within_spheres_in_the_crystal_μB": {"Ni": 1.72}}, "structure": {"cell": {"a": 18.773, "b": 5.912, "c": 5.131, "beta": 89.84}, "sites": [["Mg", "8f", 0.228, 0.1425, 0.2459], ["Ni", "4e", 0, 0.1424, 0.25], ["Ta", "8f", 0.1144, 0.3335, 0.7451], ["O", "8f", 0.0582, 0.1216, 0.5859], ["O", "8f", 0.0694, 0.3875, 0.0832], ["O", "8f", 0.1858, 0.3974, 0.4563], ["O", "8f", 0.1906, 0.1453, 0.8827]], "relaxed_in": "r²SCAN+U (U = 2.4 eV on Ni)", "starting_structure": "a calculated one from the Materials Project", "slab": {"atoms": 78, "thickness_A": 28.2, "surface_cell": {"a": 5.13, "b": 5.91, "gamma": 90.0}}}, "ground_state": {"method": "r²SCAN+U", "program": "dft", "energy_above_hull_meV_per_atom": 28, "magnetic_order": "ferromagnetic", "kind_of_order_is_decided_in_this_method": false}, "notes_on_the_results": {"notes": ["Relaxing forms new Mg–O bonds of 2.14 Å in place of severed ones.", "It moves Mg atoms by up to 1.6 Å, so the values are of a face that has rearranged, and may no longer end as it was cut.", "Another cut of this face gives 1.17 J/m².", "The remaining notes are on the crystal's structure and ground state.", "The magnetic order is undecided, since the lowest states are too close to rank with confidence."]}, "run_times": {"this_property": ["The learned potential PET-OMat, first guess at the structure, which DFT may not use (26 atoms): 11 s on 4 vCPUs (AMD EPYC).", "The learned potential PET-OMat, screening and relaxations of candidate slabs, 4 runs: from 1.9 min (at most 96 atoms, 1 face) to 7.9 min (at most 200 atoms, 6 faces) on 16 vCPUs (AMD EPYC), summing to 17 min.", "r²SCAN+U relaxation in a fixed cell, 3 runs (52 atoms, spin-polarised, cell with vacuum): from 39 s (12 k-points, 5 steps) to 55 s (12 k-points, 6 steps) on 16 vCPUs, summing to 2.4 min.", "r²SCAN+U single point, 4 runs (spin-polarised): from 11 s (26 atoms, 48 k-points) to 35 s (52 atoms, 12 k-points, cell with vacuum) on 16 vCPUs (AMD EPYC), summing to 1.8 min.", "r²SCAN+U single point (26 atoms, 60 k-points, spin-polarised): 40 s on 4 vCPUs (Intel Xeon 6975P-C).", "r²SCAN+U relaxation in a fixed cell, 7 runs (spin-polarised, cell with vacuum): from 56 s (52 atoms, 8 k-points, 7 steps) to 2.8 min (78 atoms, 8 k-points, 6 steps) on 16 vCPUs (Intel Xeon), summing to 12 min.", "r²SCAN+U single point, 13 runs (spin-polarised): from 28 s (52 atoms, 9 k-points, cell with vacuum) to 2.5 min (78 atoms, 12 k-points, cell with vacuum) on 16 vCPUs (Intel Xeon), summing to 17 min.", "r²SCAN+U single point with band energies, 5 runs (78 atoms, spin-polarised, cell with vacuum): from 2.9 min (12 k-points, bands at 22 k-points) to 4.5 min (16 k-points, bands at 38 k-points) on 16 vCPUs (Intel Xeon), summing to 19 min.", "r²SCAN+U single point with band energies, 2 runs (26 atoms, bands at 1 k-point, spin-polarised): 27 s (24 k-points) and 29 s (25 k-points) on 4 vCPUs (Intel Xeon).", "HSE06 single point with band energies (26 atoms, 25 k-points, bands at 3 k-points, spin-polarised): 66 s on 16 vCPUs (Intel Xeon).", "HSE06 single point, 5 runs (52 atoms, spin-polarised, cell with vacuum): from 4.5 min (9 k-points) to 9.8 min (6 k-points) on 16 vCPUs (Intel Xeon), summing to 32 min.", "Together these used 27 vCPU-hours.", "These runs were for 5 cuts of its faces together."]}}